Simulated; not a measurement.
{"formula": "Ag3RhCl6", "space_group": "P2_1/c", "property": "band gap", "method": {"name": "HSE06, without phonons or spin–orbit coupling, but for the values that name the coupling", "program": "dft", "known_error": "In our tests on 13 compounds of Ru, Rh or Os without moments, to which it gave under 2.3 eV, HSE06's gap was always wider than the measured one, by 0.35 eV on average."}, "notes": ["If this gap lies between the filled and the empty d levels of Rh, excitations within that shell can absorb light far below it."], "values": {"band_gap_eV": 2.52, "gap_type": "direct", "valence_top_at": "Γ", "conduction_bottom_at": "Γ", "least_direct_gap_eV": 2.52, "band_gap_with_spin_orbit_eV": 2.51}, "structure": {"cell": {"a": 6.543, "b": 6.718, "c": 11.736, "beta": 124.37}, "sites": [["Ag", "2a", 0, 0, 0], ["Ag", "4e", 0.2677, 0.0754, 0.742], ["Rh", "2d", 0.5, 0, 0.5], ["Cl", "4e", 0.1453, 0.058, 0.2752], ["Cl", "4e", 0.2645, 0.6732, 0.0622], ["Cl", "4e", 0.4156, 0.2022, 0.0735]], "relaxed_in": "r²SCAN", "starting_structure": "a calculated one from the Alexandria database"}, "ground_state": {"method": "r²SCAN", "program": "dft", "energy_above_hull_meV_per_atom": 14, "band_gap_eV": 1.37, "magnetic_order": "none"}, "notes_on_the_results": {"notes": ["The gap with spin–orbit coupling is HSE06's, less the 0.01 eV that the coupling takes from the gap in r²SCAN on this structure."]}, "run_times": {"this_property": ["HSE06 single point with band energies (20 atoms, 32 k-points, bands at 1 k-point): 41 s on 32 vCPUs (Intel Xeon).", "r²SCAN+SOC single point with band energies (20 atoms, 24 k-points, with a search for the band edges over many further k-points): 37 s on 16 vCPUs (Intel Xeon).", "Together these used 32 vCPU-minutes.", "Of these, the runs added for a study of the band edges with spin–orbit coupling (methods run: r²SCAN+SOC) used 9.9 vCPU-minutes.", "A calculation may also rest on runs that weren't added for it."]}}